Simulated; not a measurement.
{"formula": "KBOF2", "space_group": "P2_1/c", "property": "point defect", "of": {"defect": "Si on B's site", "site": ["B", "4e", 0.346, 0.2332, 0.8654]}, "method": {"name": "r²SCAN supercell at one k-point, searched from several starting structures in PBEsol, corrected for its size, and set against HSE06's band edges", "program": "VASP 6.6.1, with our DFT code for the band edges and the permittivity, and pydefect 0.10.1 for the correction"}, "notes": ["The remaining notes are on the crystal's structure and ground state.", "The gap in r²SCAN is typically 20 to 30% too narrow, by our tests."], "caution": "Some of these results are doubtful; see the notes after them.", "structure": {"cell": {"a": 9.732, "b": 6.919, "c": 15.077, "beta": 128.7}, "sites": [["K", "4e", 0.1039, 0.0928, 0.431], ["K", "4e", 0.2852, 0.5664, 0.5823], ["K", "4e", 0.347, 0.7163, 0.8527], ["B", "4e", 0.0844, 0.1476, 0.1762], ["B", "4e", 0.2859, 0.1079, 0.6913], ["B", "4e", 0.346, 0.2332, 0.8654], ["O", "4e", 0.1414, 0.2386, 0.6256], ["O", "4e", 0.1999, 0.1392, 0.2967], ["O", "4e", 0.3576, 0.0828, 0.8062], ["F", "4e", 0.051, 0.549, 0.6313], ["F", "4e", 0.0896, 0.7152, 0.3665], ["F", "4e", 0.2292, 0.5818, 0.1357], ["F", "4e", 0.3431, 0.1514, 0.9531], ["F", "4e", 0.421, 0.1662, 0.6827], ["F", "4e", 0.4902, 0.6547, 0.0692]], "relaxed_in": "r²SCAN", "starting_structure": "a measured one from the Crystallography Open Database"}, "values": {"host_band_gap_eV": 8.11, "stable_charges": [1, -1], "transition_levels": [{"charges": "+1/-1", "above_valence_band_eV": 5.71, "below_conduction_band_eV": 2.4}], "formation_energy_with_fermi_level_at_valence_band_top_eV": {"+1": -3.27, "0": 2.59, "-1": 8.15}, "formation_energy_with_fermi_level_in_mid_gap_eV": 0.79, "growth_for_these_energies": {"favours_the_defect": "most", "chemical_potentials_from_elements_at_0_K_eV": {"Si": -0.57, "B": -0.16}, "in_equilibrium_with": ["solid KF from the Materials Project", "solid B₆O from the Materials Project", "solid K₂SiF₆ from the Materials Project", "solid KSi₂BO₆ from the Materials Project"]}, "capture_of_a_carrier": {"charge_before": -1, "captures": "hole", "zero_phonon_line_eV": 5.56, "relaxation_energy_eV": 3.02, "mean_phonon_energy_meV": null, "huang_rhys_factor": null, "classical_barrier_to_nonradiative_capture_eV": null, "emission_peak_if_radiative_eV": 2.54, "emission_width_at_300_K_eV": 1.08}}, "ground_state": {"method": "r²SCAN", "program": "our DFT code", "energy_above_hull_meV_per_atom": 0, "magnetic_order": "none"}, "notes_on_the_results": {"notes": ["Charges from +1 to −1 were calculated, in a supercell of 120 atoms whose images lie 11.9 Å apart. There, at one mean-value k-point, away from Γ, VASP relaxed 14 defect structures with PBEsol, and then, with r²SCAN, the best at each charge that the defect held. A relaxation stops, often at its first step in the second functional, once it is predicted to gain under 4 meV more in the first or 8 meV in the second, and that gain is counted. One that runs out of steps may have up to 50 meV left. The size correction (after Kumagai and Oba) uses a static permittivity of 4.8 to 5.6 by axis. Of three sites it is on the one that is lowest at a charge of +1, by 0.03 and 0.10 eV in PBEsol. Its other charges were started only there, and on another site its levels may differ.", "Aligned by the mean electrostatic potential, HSE06's valence-band top lies 0.93 eV below r²SCAN's, and its conduction-band bottom 0.23 eV above r²SCAN's, whose gap is 6.96 eV with the supercell's settings. Unless it is said below, a deep level stays put while those edges move, so its depth changes by that edge's shift.", "The level (+1/−1) takes more than one electron at once (negative U), and there the charge 0 lies 0.15 eV higher.", "At a charge of +1, it has 2 O at 1.59 Å and 2 F at 1.60 Å, where B had 2 O at 1.42 Å and 2 F at 1.46 Å. At a charge of −1, it has 2 O at 1.70 Å and 1 F at 1.73 Å, where B had 2 O at 1.42 Å and 2 F at 1.46 Å (of which 1 F is now 2.75 Å away), and lies 0.6 Å off the site, and one F atom has moved 2.2 Å off its site.", "At a charge of −1 the defect can capture a hole from the valence-band top, which frees 5.56 eV. The atoms then rearrange, by 14.3 amu^½ Å in mass-weighted distance, and give 3.02 eV to phonons, so the emission peaks at 2.54 eV. Of that relaxation, 0.53 eV is the correction for the cell's size, mostly for the ions' polarisation beyond it. The motion and its forces are only those within the cell. An atom moves by 1.5 Å or more, so that distance is too long if a like site lies nearer. By the forces that set off that motion, the phonons' mean energy is 55 meV, and so the Huang–Rhys factor is 55. That makes the band 0.96 eV wide at half its height in the cold, and 1.08 eV at 300 K. The two states' parabolas cross 0.53 eV up, which is the classical barrier to capture without light. Any error in HSE06's gap passes into these energies. This capture is at the level (0/−1), 5.56 eV above the valence-band top and 2.55 eV below the conduction-band bottom. That isn't among the levels above, since the state at a charge of 0 misses being stable by 0.15 eV where it comes nearest. In that state, with one unpaired electron and 46% of the atoms' spin on one Si, it has 2 O at 1.66 to 1.69 Å and 2 F at 1.68 to 1.73 Å, where B had 2 O at 1.42 Å and 2 F at 1.46 Å, and lies 0.4 Å off the site, and one F atom has moved 0.7 Å away from the defect's site. One pair of parabolas doesn't describe so long a move, so the phonons' energy, the Huang–Rhys factor and the barrier can't be trusted. The hole is taken from its band's edge, though by this method it first traps itself in this crystal, by 1.57 eV, which would lower the zero-phonon line by as much. In our tests in GaN, this method's emission peaks were 0.15 to 0.9 eV too low.", "At a charge of −1 at least one starting structure didn't settle, or rearranged the whole cell, and is left out.", "F₂ and O₂ are taken as no richer than at 1000 K and 1 bar, and all else is at 0 K. With the Fermi level less than 3.27 eV above the valence-band top its energy is below zero, so it would form until it had pushed the Fermi level back.", "Only the nearest neighbours are listed, so longer bonds may be left out. HSE06 often makes so wide a gap too narrow, by a few tenths of an eV or, in the widest, by over 2 eV, so levels may lie further from one edge or both than is given, and one just inside the true gap may be missed. The edges' error also passes into the formation energies of charged states, and of those with a shallow or localised carrier."], "on_the_method": {"known_error": "Twenty donors' levels were 0.15 eV from measured ones on average, but the seven deeper than 0.1 eV were 0.4 off and the worst 1.4; formation energies were 0.5 eV off for Schottky and Frenkel pairs, nearly all in halides, and a like calculation of neutral oxygen vacancies was 0.8 eV off."}}, "run_times": {"this_property": ["Our DFT code, r²SCAN single point (60 atoms, 12 k-points): 32 s on 4 vCPUs (Intel Xeon Platinum 8375C).", "Our DFT code, HSE06 single point (60 atoms, 8 k-points): 3.5 min on 32 vCPUs (Intel Xeon).", "Our DFT code, r²SCAN single point with band energies (60 atoms, 45 k-points, bands at 4 k-points): 18 s on 16 vCPUs (Intel Xeon).", "Our DFT code, r²SCAN DFPT Γ-point phonons, permittivity and Born charges with their ground state (60 atoms, 12 k-points, further k-points of its own for the field's response): 9 s on one H100 GPU.", "pydefect, finite-size charge corrections, 15 runs: 2 to 4 s each on 4 vCPUs, summing to 37 s.", "Its runs, timed or not, include those on the perfect crystal, and any on an element, but not those behind its hull of competing phases."]}}